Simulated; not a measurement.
{"formula": "KAg2SbSe4", "space_group": "I-42m", "property": "effective masses", "method": {"name": "r²SCAN+rVV10 without spin–orbit coupling or phonons, as the bare bands' conductivity masses, averaged over each edge's carriers at 300 K", "program": "The DFT code and BoltzTraP2 26.3.1", "known_error": "Our tests don't cover masses that fail their checks, or that are from a gap under 0.1 eV."}, "notes": ["The remaining notes are on the crystal's structure and ground state.", "r²SCAN+rVV10 puts Cu's and Ag's filled d levels too high, so such a compound's gap is typically 0.6 to 1.1 eV too narrow, and can close."], "caution": "Some of these results are doubtful; see the notes after them.", "values": {"electron_mass_mₑ": null, "hole_mass_mₑ": null}, "structure": {"cell": {"a": 7.178, "c": 8.65}, "sites": [["K", "2a", 0, 0, 0], ["Ag", "4d", 0, 0.5, 0.25], ["Sb", "2b", 0, 0, 0.5], ["Se", "8i", 0.2031, 0.2031, 0.3372]], "relaxed_in": "r²SCAN+rVV10", "starting_structure": "a calculated one from the Alexandria database"}, "ground_state": {"method": "r²SCAN+rVV10", "program": "dft", "energy_above_hull_meV_per_atom": 31, "magnetic_order": "none"}, "notes_on_the_results": {"notes": ["Carrier masses, by BoltzTraP2 on the DFT code's bands in r²SCAN+rVV10 without spin–orbit coupling, whose gap is 0.09 eV. They are averaged over the carriers in all of a band edge's valleys at 300 K, with one relaxation time. Below, k is in the reciprocal axes of the conventional cell. The figures in these notes are only a guide, and aren't given as values.", "Electrons, whose edge lies at Γ: 0.18 mₑ in the ab plane and 0.26 along c, with a harmonic mean of 0.20. Their density-of-states mass, with all bands and valleys, is 0.19 mₑ. At the edge's own wavevector, the next band lies 2.14 eV higher. Among the states within 0.1 eV of the edge, that vertical distance falls to about 2.03 eV.", "Holes, whose edge lies at the zone-boundary point k = (0, 0, 1): 0.37 mₑ in the ab plane and 0.87 along c, with a harmonic mean of 0.46. Their density-of-states mass, with all bands and valleys, is 0.48 mₑ. At the edge's own wavevector, the next band lies 1.26 eV lower. Among the states within 0.1 eV of the edge, that vertical distance falls to about 1.16 eV.", "With a gap under 0.1 eV the masses are unsure, since a slight error in the levels could close it, or change a light mass greatly."]}, "run_times": {"this_property": ["r²SCAN+rVV10 single point with band energies (8 atoms, 192 k-points, bands at 30 k-points): 12 s on 4 vCPUs (AMD EPYC).", "r²SCAN+rVV10 single point with band energies, 5 runs (8 atoms, 192 k-points): from 11 s (bands at 85 k-points) to 21 s (bands at 92 k-points) on 16 vCPUs, summing to 75 s.", "BoltzTraP2, band interpolation and Boltzmann transport (8 atoms, 2 bands, 251 irreducible k-points): 7 s on 4 vCPUs (AMD EPYC).", "Together these used 21 vCPU-minutes."]}}